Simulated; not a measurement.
{"formula": "Zr(BH4)4", "space_group": "P-43m", "property": "orbital make-up of the electronic states", "method": {"name": "r²SCAN+rVV10, with Löwdin's projections of the states", "program": "our DFT code", "known_error": "In our tests on 61 crystals, our DFT code and VASP agreed within 0.05 eV on a centre and 1 point on a share nine times in ten, but another choice of orbitals often changes a share by 10 to 60% of itself, and typically moves a centre by 0.1 eV, or by 0.3 for an early metal's d and 0.7 for a metal's p."}, "notes": ["Our DFT code projects the states on free atoms' orbitals, made orthogonal by Löwdin's method, and our own script averages over energy, so counts and shares are approximate.", "A shell's centre is the mean energy of the middle 80% of its filled states, over all its element's atoms, and its marks are the means around their 10% and 90% points. Its count includes its share of the bonds, so a formally empty shell has one too.", "Energies are from the valence-band top, and states are counted down to −12 eV, or −17 for Zr 4d and B 2p. A shell may have gaps between its marks, so its centre is a mean and needn't be a level. Weight in a distant band can pull a mark far out, and the centre too.", "The shares of the highest filled and the lowest empty state are means over any states that are degenerate with them. Those within 0.3 eV can differ, since a flatter band nearby can outweigh that state.", "The rest of the states lies in shells that aren't named, such as most elements' outer s, or in no orbital, as between the atoms. Most metals' empty p shells aren't projected on, so their neighbours' counts and shares take in part of that weight.", "The remaining notes are on the crystal's structure and ground state.", "In a crystal of molecules, the gap in r²SCAN+rVV10 was typically 35 to 45% narrower than by G₀W₀ in our tests."], "values": {"filled_shells": {"Zr 4d": {"electrons_per_atom": 2.5, "centre_eV": -2.57, "lower_mark_eV": -6.5, "upper_mark_eV": -1.3}, "B 2p": {"electrons_per_atom": 2.6, "centre_eV": -1.32, "lower_mark_eV": -2.5, "upper_mark_eV": -0.4}, "H 1s": {"electrons_per_atom": 0.9, "centre_eV": -2.52, "lower_mark_eV": -6.8, "upper_mark_eV": -0.4}}, "shares_within_0.3_eV_of_the_valence_band_top_percent": {"H 1s": 53, "B 2p": 46, "the rest": 1}, "shares_within_0.3_eV_of_the_conduction_band_bottom_percent": {"Zr 4d": 67, "B 2p": 17, "H 1s": 12, "the rest": 3}, "shares_of_the_highest_filled_state_percent": {"H 1s": 53, "B 2p": 46, "the rest": 1}, "shares_of_the_lowest_empty_state_percent": {"Zr 4d": 75, "B 2p": 13, "H 1s": 9, "the rest": 3}}, "structure": {"cell": {"a": 5.767}, "sites": [["Zr", "1a", 0, 0, 0], ["B", "4e", 0.2307, 0.2307, 0.2307], ["H", "4e", 0.3495, 0.3495, 0.3495], ["H", "12i", 0.2617, 0.2617, 0.0192]], "relaxed_in": "r²SCAN+rVV10", "starting_structure": "a measured one from the Crystallography Open Database"}, "ground_state": {"method": "r²SCAN+rVV10", "program": "our DFT code", "energy_above_hull_meV_per_atom": 0, "magnetic_order": "none"}, "run_times": {"this_property": ["Our DFT code, r²SCAN+rVV10 single point with density of states (21 atoms, 5×5×5 k-mesh, 10×10×10 k-mesh for the density of states): 11 s on 16 vCPUs (AMD EPYC)."]}}